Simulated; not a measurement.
{"formula": "EuGdMg2", "space_group": "P4/mmm", "property": "orbital make-up of the electronic states", "method": {"name": "r²SCAN, with Löwdin's projections of the states", "program": "our DFT code", "known_error": "In our tests on 61 crystals, our DFT code and VASP agreed within 0.05 eV on a centre and 1 point on a share nine times in ten, but another choice of orbitals often changes a share by 10 to 60% of itself, and typically moves a centre by 0.1 eV, or by 0.3 for an early metal's d and 0.7 for a metal's p."}, "notes": ["Our DFT code projects the states on free atoms' orbitals, made orthogonal by Löwdin's method, and our own script averages over energy, so counts and shares are approximate.", "A shell's centre is the mean energy of the middle 80% of its filled states, over all its element's atoms, and its marks are the means around their 10% and 90% points. Its count includes its share of the bonds, so a formally empty shell has one too.", "r²SCAN puts Gd's filled 4f states about 3 eV too high, and its empty ones too low.", "Energies are from the Fermi level, and states are counted down to −12 eV, or −17 for Eu 5d and Gd 5d. A shell may have gaps between its marks, so its centre is a mean and needn't be a level. Weight in a distant band can pull a mark far out, and the centre too.", "Densities of states are of both spins, and are converged to about 5%, except beside narrow peaks and in dips. Those at the Fermi level are averaged over about 0.1 eV, so beside a steep edge they take in its tail.", "The rest of the states lies in shells that aren't named, such as most elements' outer s, or in no orbital, as between the atoms. Most metals' empty p shells aren't projected on, so their neighbours' counts and shares take in part of that weight.", "The d shells of Eu and Gd are wide enough to take in part of the neighbours' states, so their weight in the filled states and at the Fermi level can be too high.", "These states are calculated without spin–orbit coupling, which would split Eu 4f and Gd 4f.", "The remaining notes are on the crystal's structure and ground state.", "r²SCAN puts Eu's filled 4f levels too high, which narrows the gap of a compound of divalent Eu or closes it, and its volume can be 5% too small.", "r²SCAN can choose the wrong magnetic order in a metal."], "caution": "The crystal's structure or ground state is in some doubt; see the notes after the results.", "structure": {"cell": {"a": 3.897, "c": 7.972}, "sites": [["Eu", "1a", 0, 0, 0], ["Gd", "1b", 0, 0, 0.5], ["Mg", "2h", 0.5, 0.5, 0.2666]], "relaxed_in": "r²SCAN", "starting_structure": "a calculated one from the Alexandria database"}, "values": {"filled_shells": {"Eu 5d": {"electrons_per_atom": 2.0, "centre_eV": -1.3, "lower_mark_eV": -2.9, "upper_mark_eV": -0.3}, "Eu 4f": {"electrons_per_atom": 6.9, "centre_eV": -0.46, "lower_mark_eV": -0.6, "upper_mark_eV": -0.3}, "Gd 5d": {"electrons_per_atom": 2.6, "centre_eV": -1.18, "lower_mark_eV": -2.7, "upper_mark_eV": -0.2}, "Gd 4f": {"electrons_per_atom": 7.0, "centre_eV": -5.77, "lower_mark_eV": -5.8, "upper_mark_eV": -5.7}}, "states_at_the_fermi_level_per_eV_per_atom": 0.92, "mean_states_per_eV_per_atom_in_ranges_from_the_fermi_level": {"−1.5 to 0 eV": 1.88, "−0.3 to 0 eV": 1.15, "0 to 0.3 eV": 0.89, "0 to 1.5 eV": 1.62}, "shares_at_the_fermi_level_percent": {"Gd 5d": 37, "Eu 5d": 25, "Eu 4f": 13, "Gd 4f": 1, "the rest": 24}, "states_at_the_fermi_level_per_eV_per_atom_of_its_element": {"Eu 5d": 0.93, "Eu 4f": 0.48, "Gd 5d": 1.38, "Gd 4f": 0.03}}, "ground_state": {"method": "r²SCAN", "program": "our DFT code", "energy_above_hull_meV_per_atom": 8, "magnetic_order": "antiferromagnetic"}, "notes_on_the_results": {"notes": ["Within 1.5 eV of the Fermi level the density of states, per eV and atom and averaged over about 0.1 eV, is highest (7.16) at −0.45 eV. It stays above half of that from −0.58 to −0.33 eV. Within 1.5 eV of the Fermi level it is lowest (0.40) at the lower end of that range.", "The remaining notes are on the crystal's structure and ground state.", "Learned potentials relaxed some other structures of this formula and put them higher, and DFT didn't calculate them, so one may still be lower.", "In its magnetic order, a distortion strains the crystal by up to 2.2%, which is averaged out in the structure that is given."]}, "run_times": {"this_property": ["Our DFT code, r²SCAN single point with density of states (8 atoms, 225 k-points, 1,377-point k-mesh for the density of states, spin-polarised): 40 s on 16 vCPUs (Intel Xeon)."]}}